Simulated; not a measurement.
{"formula": "InGaSn5", "space_group": "P4/mmm", "property": "Bader charges", "method": {"name": "r²SCAN, with Bader's analysis of the density", "program": "our DFT code", "known_error": "In our tests on over 100 crystals, our DFT code's and VASP's mean charges of an element differed by 0.01 e in the median, and by about 0.3 e at most, in perchlorates, where our DFT code's match a calculation with all the electrons."}, "notes": ["A Bader charge is not an oxidation state: in a salt it's usually smaller, and in an alloy it also counts how the atoms share the space.", "Our own script averages the atoms' charges, and gives any maximum of the density on a bond between two like atoms of a non-metal or metalloid to those atoms.", "Electrons between the atoms, as in an electride, count as an atom's unless the density has a maximum there.", "The values leave out spin–orbit coupling.", "The remaining notes are on the crystal's structure and ground state.", "r²SCAN puts grey tin, the reference for Sn, about 0.1 eV per atom too far below white tin, the metal (against the real difference in Mehl et al., arXiv:2010.07168). So a metal's formation energy can be about 0.1 eV too high for each Sn atom, as our fit to measured intermetallics also finds, with a wide scatter. That changes its energy above the hull only where elemental Sn is a competing phase."], "structure": {"cell": {"a": 4.715, "c": 8.438}, "sites": [["In", "1a", 0, 0, 0], ["Ga", "1b", 0, 0, 0.5], ["Sn", "1c", 0.5, 0.5, 0], ["Sn", "4i", 0, 0.5, 0.2874]], "relaxed_in": "r²SCAN", "starting_structure": "a calculated one from the Alexandria database"}, "values": {"mean_charges_e": {"In": 0.14, "Ga": -0.13, "Sn": 0.0}, "mean_basin_volumes_Å3": {"In": 24.8, "Ga": 20.4, "Sn": 28.5}}, "ground_state": {"method": "r²SCAN", "program": "our DFT code", "energy_above_hull_meV_per_atom": 192, "magnetic_order": "none"}, "run_times": {"this_property": ["Our DFT code, r²SCAN single point with Bader charges (7 atoms, 486 k-points): 15 s on 4 vCPUs (AMD EPYC)."]}}